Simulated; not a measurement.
{"reaction": "OsCp2 + HF → OsCpF + CpH", "what": "Exchange of Cp in bis(cyclopentadienyl)osmium with HF, in the gas", "ligands": {"Cp": "cyclopentadienyl"}, "about": "Each species is calculated as one uncharged molecule in vacuum, in its lowest form found, whatever its form in a real solid, liquid or vapour. Molecules are chosen to fill series, and some have never been made.", "series": ["Exchange of Cp in MCp2 with HF, in the gas", "Exchange of Cp in OsCp2 with a co-reactant, in the gas"], "method": {"program": "The DFT code, in Gaussian basis sets, with all electrons and scalar relativity (X2C).", "structures": "Shapes, conformers and spins were searched with the learned potential OrbMol-v2. The lowest few of each spin were then relaxed in PBE0-D3(BJ), which also gave the harmonic vibrations. That used x2c-TZVPPall on C and H, and the energies' basis on other atoms.", "energies": "Single points on those structures, each with a search for lower electronic states, in x2c-TZVPPall (quadruple zeta from K on) with added diffuse functions, and with no counterpoise correction. Open shells are unrestricted, and so is a singlet where that lowers it. Each species has the spin that is lowest in ωB97M-V, which is the main method. ωB97M(2) is a double hybrid. Its second-order term can fail badly for a partly filled d shell, above all in the first row.", "CCSD(T)": "On restricted Hartree–Fock orbitals, in x2c-TZVPPall, plus MP2's change on going to x2c-QZVPPall with added diffuse functions. Hf to Hg instead have cc-pwCVTZ-PP and cc-pwCVQZ-PP, with core potentials. The valence is correlated, with any shells just under it, and the rest is frozen. It isn't extrapolated to a complete basis.", "thermal_terms": "An ideal gas at 1 bar, of rigid rotors with PBE0-D3(BJ)'s unscaled harmonic vibrations. The entropy of modes under about 100 cm⁻¹ is damped by Grimme's formula. Only one conformer counts, so entropies and free energies of floppy molecules are rough. All the methods share these terms, and the spin–orbit shift.", "charges_and_bond_orders": "Intrinsic charges and spin populations come from the DFT code's own form of intrinsic atomic orbitals, and bond orders are Wiberg–Mayer indices in similar orbitals.", "spin_orbit_coupling": "Its shift is that of self-consistent two-component PBE0, in a triple-zeta basis with spin–orbit core potentials on heavy atoms. A light degenerate radical has its first-order lowering instead, and a free F, Cl or Br atom has its hydride's shift plus that lowering (an atom's from the DFT code's built-in PBE atom)."}, "check_against_measurements": "This reaction counts as unchecked, as the check had too few cases like it. On 30 measured exchange enthalpies (nearly all the mean, per ligand, of replacing all of a centre's halides, methyls or hydrides with HF or water), ωB97M-V is off by a mean of 5 kJ/mol (11%), and passes the marks that were set beforehand.", "check_of_the_search": "Of 139 random reactions that were searched again, with 2.5 times the effort and other random starts, 0 of 263 species and 2 of 32 saddles came out over 4 kJ/mol lower. The largest fall in a barrier was 41 kJ/mol (13%). The reaction enthalpies moved by a mean of 0.1 kJ/mol (0.04%). That leaves out 1 whose repeat hadn't ended.", "products_less_reactants": {"enthalpy_at_298_K_kJ_per_mol": {"ωB97M-V": 253.3, "PBE0-D3(BJ)": 255.2, "r²SCAN-D4": 226.3, "ωB97M(2)": 274.9, "CCSD(T)": 252.3}, "agreement": "The 5 values agree on its sign. They span 49 kJ/mol, or 19% of ωB97M-V's.", "its_parts_kJ_per_mol": {"ωB97M-V electronic energy": 255.3, "spin–orbit shift": -1.8, "PBE0-D3(BJ) zero-point energy": 1.7, "heating to 298 K": -1.8}, "PBE0-D3(BJ)_entropy_at_298_K_J_per_mol_K": 62, "ωB97M-V_Gibbs_energy_at_1_bar_kJ_per_mol": {"298 K": 235, "500 K": 223, "700 K": 211}, "D3(BJ)_dispersion's_part_of_PBE0's_value_kJ_per_mol": 14.2}, "barrier": {"path": "One step, in the reactant's spin, in which one molecule of the co-reactant binds to the centre, and passes a hydrogen to the leaving ligand's donor atom. No other mechanism was searched, and one may be faster. Any complex of the two reactants isn't calculated here. Where a Lewis acid meets a base such as NH3 or H2O, the barrier from their complex can be higher by 100 kJ/mol or more.", "search": "It's the lowest found in 24 tries with the learned potential OrbMol-v2, refined in PBE0-D3(BJ). Only the potential's own saddle, which lies close by, was followed downhill to both sides.", "check_against_measurements": "This kind of step is unchecked, as the check had no such case. A check on 9 measured activation energies (of β-hydride elimination from alkyls of B, Al and Ga, and of the decay of SiH4, Si2H6 and GeH4) missed its marks, as only 5 gave a saddle in PBE0. With ωB97M-V added for such saddles, 9 of the same cases give one, and ωB97M-V is off by a mean of 10 kJ/mol (6.3%), and most on Si2H6, whose saddle lies under its products. Its changes between like molecules are 83% off, and too few are clear for a verdict.", "notes": ["In enthalpy the saddle lies below the separate products, so parting those takes more than this barrier."], "from_the_separate_reactants_to_the_saddle_without_tunnelling": {"enthalpy_at_298_K_kJ_per_mol": {"ωB97M-V": 200.1, "PBE0-D3(BJ)": 188.3, "r²SCAN-D4": 159.1, "ωB97M(2)": 207.1, "CCSD(T)": 207.2}, "agreement": "The 5 values agree on its sign. They span 48 kJ/mol, or 24% of ωB97M-V's.", "its_parts_kJ_per_mol": {"ωB97M-V electronic energy": 214.1, "spin–orbit shift": -2.7, "PBE0-D3(BJ) zero-point energy": -7.2, "heating to 298 K": -4.1}, "PBE0-D3(BJ)_entropy_at_298_K_J_per_mol_K": -116, "ωB97M-V_Gibbs_energy_at_1_bar_kJ_per_mol": {"298 K": 235, "500 K": 259, "700 K": 283}, "D3(BJ)_dispersion's_part_of_PBE0's_value_kJ_per_mol": -7.0}, "saddle_in_PBE0-D3(BJ)": {"imaginary_wavenumber_cm⁻¹": 991, "breaking": [{"bond": "F–H", "length_Å": 1.157, "order": 0.37}, {"bond": "Os–C", "length_Å": 2.92, "order": 0.05}], "forming": [{"bond": "C–H", "length_Å": 1.384, "order": 0.38}, {"bond": "Os–F", "length_Å": 2.123, "order": 0.27}], "moving_hydrogen's_intrinsic_charge_e": 0.36, "centre's_intrinsic_charge_e": 0.77, "atoms_Å": "Os 0.000 0.000 0.000; C 2.268 -1.672 -0.767; C 1.209 -1.124 -1.626; C 1.308 0.297 -1.637; C 2.232 0.626 -0.580; C 2.874 -0.547 -0.162; H 2.751 -2.629 -0.921; H 0.672 -1.704 -2.362; H 0.937 0.978 -2.389; H 2.513 1.625 -0.282; H 3.647 -0.592 0.594; C -1.735 0.242 1.320; C -2.130 -0.151 0.006; C -1.670 0.871 -0.901; C -0.970 1.862 -0.136; C -1.013 1.456 1.248; H -1.870 -0.350 2.213; H -2.707 -1.024 -0.252; H -1.849 0.894 -1.966; H -0.534 2.773 -0.515; H -0.580 1.987 2.081; F 0.667 -1.686 1.105; H 1.545 -1.918 0.387"}}, "rates": {"method": "Transition-state theory for this one path, with no tunnelling or recrossing, for a free precursor molecule in 100 Pa of the co-reactant. It's capped where the step or its reverse would outrun the collisions of hard spheres 5 Å across. Where the two bind by over about 90 kJ/mol, most of the precursor can be held as their complex, and reacts more slowly than this. It's the forward rate alone, in the high-pressure limit, so a small molecule at a reactor's pressure can be far slower, and a surface far faster. The rates aren't checked against measurements, and an error of 10 kJ/mol changes one 8-fold at 300 °C. The methods share their entropies, whose error can be tenfold too, and isn't in the spread.", "200 °C": {"log10_of_the_rate_per_s": {"ωB97M-V": -18.2, "PBE0-D3(BJ)": -18.2, "r²SCAN-D4": -15.0, "ωB97M(2)": -20.4, "CCSD(T)": -19.0}, "spread_across_methods_in_powers_of_ten": 5.4, "in_ωB97M-V": {"set_by": "the saddle", "ΔH_kJ_per_mol": 200, "log10_of_the_prefactor_of_exp(−ΔH/RT)_per_s": 3.8}}, "300 °C": {"log10_of_the_rate_per_s": {"ωB97M-V": -14.3, "PBE0-D3(BJ)": -13.4, "r²SCAN-D4": -10.8, "ωB97M(2)": -15.2, "CCSD(T)": -15.0}, "spread_across_methods_in_powers_of_ten": 4.4, "in_ωB97M-V": {"set_by": "the saddle", "ΔH_kJ_per_mol": 200, "log10_of_the_prefactor_of_exp(−ΔH/RT)_per_s": 3.9}}, "400 °C": {"log10_of_the_rate_per_s": {"ωB97M-V": -11.6, "PBE0-D3(BJ)": -10.7, "r²SCAN-D4": -8.4, "ωB97M(2)": -12.1, "CCSD(T)": -12.1}, "spread_across_methods_in_powers_of_ten": 3.7, "in_ωB97M-V": {"set_by": "the saddle", "ΔH_kJ_per_mol": 200, "log10_of_the_prefactor_of_exp(−ΔH/RT)_per_s": 4.0}}}, "species": [{"species": "OsCp2", "name": "bis(cyclopentadienyl)osmium", "formula": "C10H10Os", "spin": "singlet", "spins_tried": ["singlet", "triplet", "quintet"], "starts_relaxed": {"by the learned potential": 46, "by DFT, until clearly higher": 3}, "in_PBE0-D3(BJ)": {"bonds_to_the_centre": [{"ligand": "Cp", "count": 2, "binds": "by 5 of its 5 possible donor atoms", "distances_Å": {"Os–C": [2.174, 2.174, 2.174, 2.174, 2.174]}, "sum_of_those_bonds'_orders": 1.9, "ligand's_intrinsic_charge_e": -0.31}], "angles_degrees": {"Cp–Os–Cp": [180]}, "centre's_charge_e": {"intrinsic": 0.61, "Bader": 0.72}, "dipole_moment_D": 0.0, "highest_filled_level_eV": -5.81, "orbital_gap_eV": 5.66, "zero_point_energy_kJ_per_mol": 445.9, "entropy_at_298_K_J_per_mol_K": 366, "strongest_harmonic_infrared_bands_[cm⁻¹,km/mol]": [[450, 34], [845, 55], [1024, 33], [1138, 36], [3263, 25]], "atoms_Å": "Os 0.000 0.000 0.000; C 1.322 -1.629 -0.571; C 1.160 -0.745 -1.681; C 1.658 0.538 -1.300; C 2.127 0.447 0.045; C 1.920 -0.892 0.496; H 1.053 -2.673 -0.547; H 0.748 -1.005 -2.642; H 1.687 1.416 -1.924; H 2.573 1.246 0.616; H 2.182 -1.282 1.466; C -1.357 0.014 1.698; C -1.955 -0.716 0.626; C -2.113 0.174 -0.479; C -1.614 1.454 -0.091; C -1.147 1.355 1.255; H -1.120 -0.374 2.675; H -2.248 -1.753 0.652; H -2.547 -0.074 -1.435; H -1.605 2.342 -0.702; H -0.723 2.156 1.839"}}, {"species": "HF", "name": "hydrogen fluoride", "formula": "HF", "smiles": "F", "spin": "singlet"}, {"species": "OsCpF", "name": "(cyclopentadienyl)fluoroosmium", "formula": "C5H5FOs", "spin": "singlet", "spins_tried": ["singlet", "triplet", "quintet"], "starts_relaxed": {"by the learned potential": 38, "by DFT, until clearly higher": 3}, "in_PBE0-D3(BJ)": {"bonds_to_the_centre": [{"ligand": "Cp", "count": 1, "binds": "by 5 of its 5 possible donor atoms", "distances_Å": {"Os–C": [2.118, 2.118, 2.119, 2.119, 2.119]}, "sum_of_those_bonds'_orders": 2.74, "ligand's_intrinsic_charge_e": -0.05}, {"ligand": "F", "count": 1, "distances_Å": {"Os–F": 1.857}, "bond_order": 0.68, "relaxed_force_constant_N_per_m": 413, "ligand's_intrinsic_charge_e": -0.53}], "angles_degrees": {"Cp–Os–F": [180]}, "centre's_charge_e": {"intrinsic": 0.58, "Bader": 0.83}, "dipole_moment_D": 3.25, "highest_filled_level_eV": -5.85, "orbital_gap_eV": 4.56, "zero_point_energy_kJ_per_mol": 228.6, "entropy_at_298_K_J_per_mol_K": 329, "strongest_harmonic_infrared_bands_[cm⁻¹,km/mol]": [[429, 19], [474, 18], [638, 94], [894, 27], [1021, 29]], "atoms_Å": "Os 0.000 0.000 0.000; C 0.885 -1.853 -0.524; C 0.613 -1.830 0.876; C 1.349 -0.752 1.451; C 2.076 -0.109 0.406; C 1.790 -0.789 -0.814; H 0.449 -2.527 -1.243; H -0.064 -2.485 1.400; H 1.326 -0.450 2.485; H 2.698 0.765 0.513; H 2.157 -0.519 -1.791; F -1.432 1.143 -0.302"}}, {"species": "CpH", "name": "cyclopentadiene", "formula": "C5H6", "smiles": "C1=CCC=C1", "spin": "singlet"}], "run_times": ["search over shapes, conformers and spins, with the learned potential OrbMol-v2, 4 runs (2 to 21 atoms): 10 to 241 s each on 4 vCPUs (AMD EPYC, Intel Xeon).", "PBE0-D3(BJ) relaxations and vibrations, in the DFT code (21 atoms): 603 s on 16 vCPUs (AMD EPYC).", "single points in four functionals, with PBE0's charges and bond orders, in the DFT code, 2 runs (21 to 23 atoms): 162 to 463 s each on 16 vCPUs (AMD EPYC).", "PBE0-D3(BJ) relaxations and vibrations, in the DFT code, 2 runs (2 to 11 atoms): 4 to 23 s each on 4 vCPUs (AMD EPYC).", "single points in four functionals, with PBE0's charges and bond orders, in the DFT code, 2 runs (2 to 11 atoms): 9 to 40 s each on 4 vCPUs (AMD EPYC).", "PBE0-D3(BJ) relaxations and vibrations, in the DFT code (12 atoms): 456 s on 8 vCPUs (AMD EPYC).", "single points in four functionals, with PBE0's charges and bond orders, in the DFT code (12 atoms): 400 s on 8 vCPUs (AMD EPYC).", "PBE0 single points without and with spin–orbit coupling, in the DFT code, 2 runs (21 to 23 atoms): 28 to 39 s each on 8 vCPUs (AMD EPYC).", "CCSD(T) in a triple-zeta basis, and MP2 in a quadruple-zeta one, in the DFT code, 2 runs (21 to 23 atoms): 30 to 48 s each on one H200.", "PBE0 single points without and with spin–orbit coupling, in the DFT code, 3 runs (2 to 12 atoms): 3 to 23 s each on 4 vCPUs (AMD EPYC).", "CCSD(T) in a triple-zeta basis, and MP2 in a quadruple-zeta one, in the DFT code (2 atoms): 3 s on 4 vCPUs (AMD EPYC).", "CCSD(T) in a triple-zeta basis, and MP2 in a quadruple-zeta one, in the DFT code (12 atoms): 198 s on 16 vCPUs (AMD EPYC).", "CCSD(T) in a triple-zeta basis, and MP2 in a quadruple-zeta one, in the DFT code (11 atoms): 24 s on 8 vCPUs (AMD EPYC).", "search for the saddle point, with the learned potential OrbMol-v2 (23 atoms): 700 s on 4 vCPUs (AMD EPYC).", "PBE0-D3(BJ) saddle search and vibrations, in the DFT code (23 atoms): 388 s on 16 vCPUs (AMD EPYC)."]}